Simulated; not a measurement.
{"formula": "YBrCl2", "space_group": "C2/m", "property": "effective masses", "method": {"name": "r²SCAN+rVV10 without spin–orbit coupling or phonons, as the bare bands' conductivity masses, averaged over each edge's carriers at 300 K", "program": "The DFT code and BoltzTraP2 26.3.1", "known_error": "In our tests against HSE06 with spin–orbit coupling, r²SCAN's mean masses were 8% off for the electrons of 12 semiconductors and 13% off for the holes of nine, which were mostly too light."}, "notes": ["The layers lie in the ab plane.", "A carrier's mass is the harmonic mean over directions.", "The distance to the next band is the least at one k-point, among the states within 0.1 eV of the edge.", "Coordinates of k are in the reciprocal axes of the conventional cell.", "The remaining notes are on the crystal's structure and ground state.", "The gap of a halide in r²SCAN+rVV10 is typically 25 to 35% too narrow, by our tests."], "caution": "The crystal's structure or ground state is in some doubt; see the notes after the results.", "structure": {"cell": {"a": 6.815, "b": 12.214, "c": 6.404, "beta": 109.46}, "sites": [["Y", "4g", 0, 0.1674, 0], ["Br", "4i", 0.233, 0, 0.2663], ["Cl", "8j", 0.2454, 0.1825, 0.7575]], "relaxed_in": "r²SCAN+rVV10", "starting_structure": "a calculated one from the Open Quantum Materials Database"}, "values": {"electron_mass_mₑ": 1.2, "electron_masses_by_direction_mₑ": {"along b": 0.86, "at 2° from [101]": 0.9, "at 6° from [10−1]": 3.0}, "electron_mass_within_layers_mₑ": 1.1, "electron_density_of_states_mass_mₑ": 1.3, "effective_density_of_conduction_states_at_300_K_per_cm3": 3.5e+19, "conduction_bottom_at": "zone-boundary point k = (0, 1, 0)", "distance_to_the_next_conduction_band_eV": 0.3, "hole_mass_mₑ": 1.8, "hole_masses_by_direction_mₑ": {"at 5° from [101]": 0.85, "along b": 3.1, "along [10−1]": 5.4}, "hole_mass_within_layers_mₑ": 2.5, "hole_density_of_states_mass_mₑ": 2.2, "effective_density_of_valence_states_at_300_K_per_cm3": 8e+19, "valence_top_at": "Γ", "distance_to_the_next_valence_band_eV": 0.05}, "ground_state": {"method": "r²SCAN+rVV10", "program": "dft", "energy_above_hull_meV_per_atom": 18, "magnetic_order": "none"}, "notes_on_the_results": {"notes": ["The remaining notes are on the crystal's structure and ground state.", "Learned potentials relaxed some other structures of this formula and put them higher, and DFT didn't calculate them, so one may still be lower."]}, "run_times": {"this_property": ["r²SCAN+rVV10 single point with band energies, 5 runs (8 atoms, 36 k-points): from 8 s (bands at 76 k-points) to 13 s (bands at 320 k-points) on 16 vCPUs (AMD EPYC), summing to 53 s.", "BoltzTraP2, band interpolation and Boltzmann transport (8 atoms, 6 bands, 586 irreducible k-points): 9 s on 4 vCPUs (Intel Xeon).", "Together these used 15 vCPU-minutes."]}}